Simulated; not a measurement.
{"property": "binding energies and charge levels of a defect pair", "host": "Hf₀.₅Zr₀.₅O₂ in hafnia's polar orthorhombic form, with Hf and Zr in alternate (001) planes", "formula": "HfZrO4", "space_group": "Pc", "defect": "La on a site of Hf next to Sc on a site of Hf", "symbol": "La_Hf–Sc_Hf", "method": "The defects' values and the gaps are calculated by DFT, and not measured. The main ones are the hybrid HSE06's, with PBE0's and r²SCAN's beside them where those were obtained. The program is the DFT code, a plane-wave PAW code, at 420 eV, with one mean-value k-point in each supercell. In every functional the cell is held at r²SCAN's lattice, and the host's sites and the distances between them are r²SCAN's. At each charge r²SCAN relaxed many starts in the small cell (sites, bonds made or broken, spins and random moves), and the best of those in the main cell. HSE06 then relaxed the best few at the charges that might be stable, with further starts where a carrier might settle on one atom. PBE0, whose gap is wider, relaxed HSE06's lowest states again. Charged cells have Kumagai and Oba's correction (Phys. Rev. B 89, 195205), by our own code, with the static permittivity. Band edges are the perfect crystal's in the same functional, a hybrid's from a coarse mesh plus r²SCAN's change to a fine one, and they aren't shifted to the measured gap. As a check of the size, r²SCAN's lowest structures were relaxed again in the large cell. There is no spin–orbit coupling, dispersion term or vibrational energy. Each run's spin is collinear and fixed. Open shells with no net spin were tried only on dangling bonds in a covalent crystal, or where some moments had turned over by themselves. Holes on separate anions were mostly tried only with parallel spins, so their net spin is undecided.", "known_error": "Against 60 measured levels of pairs, most of them in Si and none a deep one in an oxide, this method's HSE06 missed by 0.09 eV on average and by at most 0.42, so close levels or spins may be in the wrong order, and 14 of the 60 came out metastable or at or beyond a band's edge. Against 18 measured binding energies HSE06 missed by 0.21 eV on average and by at most 0.74, nearly always binding too strongly. Other functionals' values weren't checked against measurements. Levels in wide-gap oxides and nitrides are probably less sure, since they move with the share of exact exchange. The large cell moved about 95% of r²SCAN's levels and bindings by 0.09 eV or less, though it tends to move a layered host's further. Searching 61 defects again, with three times the random moves, found a lower state in HSE06 for 5 of them, by 0.2 to 0.5 eV, and at 7 of 183 stable charges.", "definitions": "The two parts are nearest neighbours of their kinds of site, and an interstitial lies beside its partner or on an atom beside it. A binding energy is the separate parts' energy less the pair's, so it's positive where they attract. At a fixed charge the parts share it in the cheapest way that their counted states allow, which may leave a hole (h⁺) or an electron (e⁻) to the crystal. At a given Fermi level each has its own stable charge, and electrons come and go at that level. A neutral defect is the lowest of its neutral state and its charged ones with their carriers given to the crystal, at the band's edge or self-trapped. Each charge has the lowest sites, shape and spin that were found for it, so a level may join states on unlike sites. Levels are thermodynamic. Stable charges, structures and unlabelled values are HSE06's. A level at or just beyond an edge is of a localised state, and may lie inside the real gap, above all where HSE06's is too narrow. Another functional's values are for the same charges, from its own valence band, and may lie outside its own gap. They're left out where no such state was obtained in it, or its lowest isn't counted. A state isn't counted if a carrier has over 30% of its weight spread on the far half of the atoms, so shallow, hydrogen-like levels are missing, and such a donor or acceptor shows as charged across the gap. Nor is one in which the host breaks down at an extreme charge, by joining its anions with more holes than the parts bring or by further atoms leaving their sites, though most that have a milder charge's shape do count, as do most pairs with v_O at +2. Such states weren't searched in full. A state's energy is its cell's less the perfect cell's, with its electrons exchanged at the valence band's top and no reservoir for its atoms. Its nearest atoms are in Å from its middle. An atom's moment is the spin in its share of the cell, which can be a neighbour's dangling bond's. A small v is a vacancy.", "notes_with_values_in_HSE06_unless_they_name_another_method": ["At charges of +5 and above the search is much less sure in this polar host. In HSE06, like defects in polar HfO₂ and Hf₀.₅Zr₀.₅O₂ differed there by up to 2 eV.", "Some of these results are doubtful; see the notes after them."], "band_gap_eV": {"HSE06": 5.58, "PBE0": 6.35, "r2SCAN": 4.47}, "binding_energies": {"at_fixed_charge": [{"reaction": "La_Hf(+1) + Sc_Hf(+1) → La_Hf–Sc_Hf(+2)", "doubt": "Undecided, since in HSE06 it would move by -1.0 eV with the rearranged states that aren't counted.", "binding_eV": {"HSE06": 0.96, "PBE0": 0.95, "r2SCAN": 0.58, "r2SCAN_in_the_large_cell": 0.6}}, {"reaction": "La_Hf(+1) + Sc_Hf(0) → La_Hf–Sc_Hf(+1)", "doubt": "Undecided, since in HSE06 it would move by -0.8 eV with the rearranged states that aren't counted.", "binding_eV": {"HSE06": 0.99, "PBE0": 1.0, "r2SCAN": 0.62, "r2SCAN_in_the_large_cell": 0.63}}, {"reaction": "La_Hf(0) + Sc_Hf(0) → La_Hf–Sc_Hf(0)", "doubt": "Undecided, since in HSE06 it would move by -0.6 eV with the rearranged states that aren't counted.", "binding_eV": {"HSE06": 1.07, "PBE0": 1.07, "r2SCAN": 0.68, "r2SCAN_in_the_large_cell": 0.66}}, {"reaction": "La_Hf(-1) + Sc_Hf(-1) → La_Hf–Sc_Hf(-2)", "binding_eV": {"HSE06": -0.09, "PBE0": -0.09, "r2SCAN": -0.08, "r2SCAN_in_the_large_cell": -0.1}}], "by_fermi_level_in_HSE06": [{"fermi_level": "the host's own trapped hole's", "reaction": "La_Hf(+2) + Sc_Hf(+1) + e⁻ → La_Hf–Sc_Hf(+2)", "doubt": "Undecided, since in HSE06 it would move by -1.0 eV with the rearranged states that aren't counted.", "binding_eV": {"HSE06": 0.9}}, {"fermi_level": "mid-gap", "reaction": "La_Hf(-1) + Sc_Hf(-1) → La_Hf–Sc_Hf(-2)", "binding_eV": {"HSE06": -0.09}}, {"fermi_level": "the conduction band's bottom", "reaction": "La_Hf(-1) + Sc_Hf(-1) → La_Hf–Sc_Hf(-2)", "binding_eV": {"HSE06": -0.09}}], "between_neutral_defects_in_HSE06": {"binding_eV": {"HSE06": 1.07}, "with_their_carriers_in_the_crystal": []}}, "stable_charges_in_HSE06": [2, 1, 0, -2], "charge_transition_levels": [{"transition": "(+2/+1)", "above_valence_band_eV": {"HSE06": 0.46, "PBE0": 0.83, "r2SCAN": -0.16, "r2SCAN_in_the_large_cell": -0.14}, "below_conduction_band_in_HSE06_eV": 5.12}, {"transition": "(+1/0)", "above_valence_band_eV": {"HSE06": 0.52, "PBE0": 0.9, "r2SCAN": -0.05, "r2SCAN_in_the_large_cell": -0.03}, "below_conduction_band_in_HSE06_eV": 5.06}, {"transition": "(0/-2)", "above_valence_band_eV": {"HSE06": 1.3, "PBE0": 1.69, "r2SCAN": 0.5, "r2SCAN_in_the_large_cell": 0.51}, "below_conduction_band_in_HSE06_eV": 4.28}], "levels_of_metastable_charges_between": [{"transition": "(0/-1)", "above_valence_band_eV": {"HSE06": 1.54, "r2SCAN": 0.56}, "below_conduction_band_in_HSE06_eV": 4.05}, {"transition": "(-1/-2)", "above_valence_band_eV": {"HSE06": 1.07, "r2SCAN": 0.45}, "below_conduction_band_in_HSE06_eV": 4.51}], "parts_alone": {"La_Hf": {"stable_charges_in_HSE06": [2, 1, 0, -1], "charge_transition_levels": [{"transition": "(+2/+1)", "above_valence_band_eV": {"HSE06": 0.4, "PBE0": 0.77, "r2SCAN": -0.23, "r2SCAN_in_the_large_cell": -0.2}, "below_conduction_band_in_HSE06_eV": 5.19}, {"transition": "(+1/0)", "above_valence_band_eV": {"HSE06": 0.6, "PBE0": 0.98, "r2SCAN": 0.01, "r2SCAN_in_the_large_cell": 0.01}, "below_conduction_band_in_HSE06_eV": 4.99}, {"transition": "(0/-1)", "above_valence_band_eV": {"HSE06": 0.73, "PBE0": 1.11, "r2SCAN": 0.15, "r2SCAN_in_the_large_cell": 0.17}, "below_conduction_band_in_HSE06_eV": 4.85}]}, "Sc_Hf": {"stable_charges_in_HSE06": [1, 0, -1], "charge_transition_levels": [{"transition": "(+1/0)", "above_valence_band_eV": {"HSE06": 0.5, "PBE0": 0.88, "r2SCAN": -0.13, "r2SCAN_in_the_large_cell": -0.12}, "below_conduction_band_in_HSE06_eV": 5.09}, {"transition": "(0/-1)", "above_valence_band_eV": {"HSE06": 0.72, "PBE0": 1.1, "r2SCAN": 0.09, "r2SCAN_in_the_large_cell": 0.09}, "below_conduction_band_in_HSE06_eV": 4.87}]}}, "states": [{"method": "HSE06", "charge": 2, "stable_for_fermi_levels_eV": [0.0, 0.46], "net_spin_μB": 2, "structure": "One La lies on a 7-fold site of Hf, with 8 O at 2.30 to 2.81 Å. One Sc lies 0.49 Å from a 7-fold site of Hf, with 8 O at 1.99 to 2.51 Å. Those two atoms are 3.72 Å apart. Of the host's other atoms, these have drawn together: O–O from 2.54 to 1.45 Å. Its largest moments, in μB, are 0.65 on O, 0.53 on O, 0.42 on O and 0.29 on O.", "energy_eV": {"HSE06": 23057.586}, "of_which_Kumagai_Oba_correction_eV": -0.049, "nearest_atoms": ["La 1.44 -1.17 -0.16", "Sc -1.44 1.17 0.16", "O -1.93 -0.44 -0.91", "O -2.56 2.41 1.23", "O -0.29 0.16 1.61", "O 0.40 1.12 -0.92", "O 0.10 -2.45 1.19", "O -2.69 2.34 -1.37", "O -0.12 -2.43 -1.47", "O 2.70 -2.76 -1.45", "O 2.39 -0.10 1.81", "O 2.80 -2.69 1.19", "O 3.57 -0.24 -0.94", "O 0.11 2.77 1.21", "O -3.00 -0.20 1.53", "O 0.12 2.49 -1.31", "O 4.58 0.32 1.67", "O 5.85 0.29 -0.83"]}, {"method": "HSE06", "charge": 1, "stable_for_fermi_levels_eV": [0.46, 0.52], "net_spin_μB": 1, "structure": "One La lies on a 7-fold site of Hf, with 8 O at 2.30 to 2.93 Å. One Sc lies 0.42 Å from a 7-fold site of Hf, with 8 O at 1.99 to 2.69 Å. Those two atoms are 3.72 Å apart. Of the host's other atoms, these have drawn together: O–O from 2.54 to 1.45 Å. Its largest moments, in μB, are 0.64 on O and 0.30 on O.", "energy_eV": {"HSE06": 23058.046}, "of_which_Kumagai_Oba_correction_eV": -0.091, "nearest_atoms": ["La 1.42 -1.19 -0.12", "Sc -1.42 1.19 0.12", "O -2.58 2.37 1.23", "O -1.96 -0.45 -0.88", "O -0.46 0.19 1.65", "O 0.44 1.04 -0.90", "O -2.72 2.33 -1.37", "O 0.05 -2.48 1.20", "O 2.15 -0.28 1.90", "O 0.08 2.39 -1.29", "O -0.14 -2.46 -1.46", "O 0.10 2.72 1.21", "O 2.69 -2.79 -1.44", "O 2.80 -2.73 1.19", "O 3.58 -0.28 -0.91", "O -3.12 -0.29 1.59", "O 5.86 0.25 -0.85"], "next_state_found": {"method": "HSE06", "higher_by_eV": {"HSE06": 0.06}, "net_spin_μB": 1, "structure": "One Sc lies 0.32 Å from a 7-fold site of Hf, with 7 O at 2.00 to 2.21 Å. One La lies on a 7-fold site of Hf, with 9 O at 2.29 to 3.20 Å. Those two atoms are 3.92 Å apart. Of the host's other atoms, these have drawn together: O–O from 2.72 to 1.44 Å. Of the host's other atoms, these have drawn apart: Hf–O from 2.14 to 3.08 Å. Its largest moments, in μB, are 0.58 on O and 0.37 on O."}}, {"method": "HSE06", "charge": 0, "stable_for_fermi_levels_eV": [0.52, 1.3], "net_spin_μB": 0, "structure": "One O lies between the sites, with 1 O at 1.44 Å, 1 Hf at 2.06 Å and 1 Zr at 2.19 Å. One La lies 0.32 Å from a 7-fold site of Hf, with 8 O at 2.32 to 2.84 Å. One Sc lies on a 7-fold site of Hf, with 6 O at 2.02 to 2.32 Å. A 4-fold site of O is empty, 1.16 Å from the O, 4.26 Å from the La and 2.38 Å from the Sc.", "energy_eV": {"HSE06": 23058.566}, "of_which_Kumagai_Oba_correction_eV": 0, "nearest_atoms": ["O 0.17 2.17 -0.70", "La 1.28 -2.78 0.61", "Sc -1.34 -0.42 0.76", "O 0.47 3.50 -0.25", "O 0.39 -0.64 -0.27", "O -2.01 -2.09 -0.15", "O -2.60 0.72 1.91", "Hf 1.62 1.90 0.74", "O -0.52 -1.46 2.36", "Zr -1.60 2.12 -2.00", "O -2.67 0.73 -0.67", "O -0.04 -4.14 1.94", "O 0.06 1.05 1.89", "O 3.29 -1.91 -0.24", "Zr 1.20 -0.34 -2.05", "O 2.07 -1.96 2.68", "O -0.22 -4.13 -0.75", "O 0.06 1.04 -3.13", "O 2.59 -4.45 -0.72", "O 2.73 -4.39 1.92", "O -2.14 3.13 -0.18", "O -0.63 3.78 -2.69", "O 2.59 0.67 -0.69", "O 2.02 3.06 -2.72", "O -3.20 -1.97 2.35"], "next_state_found": {"method": "HSE06", "higher_by_eV": {"HSE06": 0.14}, "net_spin_μB": 0, "structure": "One Sc lies 0.32 Å from a 7-fold site of Hf, with 7 O at 2.00 to 2.22 Å. One La lies on a 7-fold site of Hf, with 9 O at 2.29 to 3.16 Å. Those two atoms are 3.90 Å apart. Of the host's other atoms, these have drawn together: O–O from 2.72 to 1.44 Å. Of the host's other atoms, these have drawn apart: Hf–O from 2.14 to 3.09 Å."}}, {"method": "HSE06", "charge": -1, "stable_for_fermi_levels_eV": null, "net_spin_μB": 1, "structure": "One La lies on a 7-fold site of Hf, with 8 O at 2.30 to 2.94 Å. One Sc lies on a 7-fold site of Hf, with 7 O at 2.05 to 2.31 Å. Those two atoms are 3.68 Å apart. Its largest moments, in μB, are 0.53 on O and 0.40 on O.", "energy_eV": {"HSE06": 23060.102}, "of_which_Kumagai_Oba_correction_eV": 0.201}, {"method": "HSE06", "charge": -2, "stable_for_fermi_levels_eV": [1.3, 5.58], "net_spin_μB": 0, "structure": "One La lies on a 7-fold site of Hf, with 8 O at 2.22 to 2.95 Å. One Sc lies on a 7-fold site of Hf, with 7 O at 2.04 to 2.27 Å. Those two atoms are 3.66 Å apart.", "energy_eV": {"HSE06": 23061.171}, "of_which_Kumagai_Oba_correction_eV": 0.534, "nearest_atoms": ["La 1.27 1.32 0.03", "Sc -1.27 -1.32 -0.03", "O 0.35 -0.46 -0.93", "O -2.17 0.43 -0.76", "O -2.67 -2.28 1.27", "O -0.62 -0.17 1.73", "O -0.03 -2.65 1.26", "O -2.86 -2.31 -1.30", "O -0.17 -2.81 -1.33", "O -0.13 2.57 1.36", "O 3.24 0.33 -0.85", "O 1.99 0.38 2.09", "O 2.54 2.89 -1.34", "O -0.33 2.56 -1.34", "O 2.70 2.85 1.35"], "next_state_found": {"method": "HSE06", "higher_by_eV": {"HSE06": 0.04}, "net_spin_μB": 0, "structure": "One La lies on a 7-fold site of Hf, with 8 O at 2.23 to 2.98 Å. One Sc lies on a 7-fold site of Hf, with 7 O at 2.04 to 2.43 Å. Those two atoms are 3.54 Å apart."}}], "search": {"charges_tried": [-8, -7, -6, -5, -4, -3, -2, -1, 0, 1, 2], "r2SCAN_relaxations_in_the_small_cell": 638, "r2SCAN_relaxations_in_the_main_cell": 75, "HSE06_relaxations": 46}, "host_crystal": {"lattice": "relaxed in r²SCAN", "primitive_cell_Å": ["0.0000 5.0513 0.0000", "-0.0078 0.0000 5.0786", "5.2656 0.0000 -0.0080"], "atoms_Å": ["Hf 0.1747 1.1744 0.0010", "Zr 5.1052 3.8692 2.5347", "Zr 2.4724 1.1821 2.5387", "Hf 2.8075 3.8769 -0.0031", "O 0.6838 2.1651 1.8207", "O 4.5383 2.8609 4.3656", "O 1.9054 2.1904 4.3696", "O 3.3166 2.8862 1.8166", "O 1.2180 4.8622 3.8199", "O 4.0558 0.1906 1.2611", "O 1.4230 4.8608 1.2651", "O 3.8508 0.1891 3.8159"], "static_permittivity_in_r2SCAN_xx_yy_zz": [20.5, 25.8, 24.5], "supercells": {"small": {"atoms": 96, "nearest_image_Å": 10.5}, "main": {"atoms": 144, "nearest_image_Å": 12.5, "matrix": [[-2, 1, -1], [1, -2, -1], [-1, -2, 1]], "k_point": [0.188, 0.187, -0.25]}, "large": {"atoms": 312, "nearest_image_Å": 16}}}, "notes_on_the_results": {"notes_with_values_in_HSE06_unless_they_name_another_method": ["La_Hf–Sc_Hf(+2) has more bonds between the host's anions than at -2, so its further holes may be held by the rearranged host as much as by the defect.", "La_Hf–Sc_Hf(+1) has more bonds between the host's anions than at -2, so its further holes may be held by the rearranged host as much as by the defect.", "La_Hf–Sc_Hf(0) has more of the host's atoms off their sites than at -2, so its further carriers may be held by the rearranged host as much as by the defect.", "As the cell gives it, La_Hf–Sc_Hf would also take the charge -3 within 0.5 eV of the conduction band. That isn't counted, as those electrons may be the host's own, and so may those of any level as near to that band.", "La_Hf–Sc_Hf(+2) has a state in which atoms of the host have joined or left their sites to take the further holes, which isn't counted. It would lie under the less positive charges for a Fermi level below 0.71 eV. The state that is given lies 0.43 eV above it.", "La_Hf(+2) has another spin within 0.1 eV, so its spin is undecided.", "As the cell gives it, La_Hf would also take the charge -3 and -5 within 0.5 eV of the conduction band. That isn't counted, as those electrons may be the host's own, and so may those of any level as near to that band.", "La_Hf(+1) has a state in which atoms of the host have joined or left their sites to take the further holes, which isn't counted. It would lie under the less positive charges for a Fermi level below 0.93 eV. The state that is given lies 0.53 eV above it.", "La_Hf(+2) has a state in which atoms of the host have joined or left their sites to take the further holes, which isn't counted. It would lie under the less positive charges for a Fermi level below 0.77 eV. The state that is given lies 0.60 eV above it.", "As the cell gives it, Sc_Hf would also take the charge -5 within 0.5 eV of the conduction band. That isn't counted, as those electrons may be the host's own, and so may those of any level as near to that band.", "Sc_Hf(+1) has a state in which atoms of the host have joined or left their sites to take the further holes, which isn't counted. It would lie under the less positive charges for a Fermi level below 1.05 eV. The state that is given lies 0.88 eV above it.", "Sc_Hf(+2) has a state in which atoms of the host have joined or left their sites to take the further holes, which isn't counted. It would lie under the less positive charges for a Fermi level below 0.81 eV.", "In HSE06 the host traps a hole by itself, 0.34 eV from the band's edge, so a further one that a defect holds no more than 0.05 eV deeper isn't counted."]}, "run_times": ["search of many r²SCAN relaxations, four at a time, in the small cell, 13 runs (96 atoms): 1,583 to 3,984 s each on 16 vCPUs (AMD EPYC).", "r²SCAN relaxation, in the main cell, 76 runs: 65 to 620 s each on 8 vCPUs (AMD EPYC, Intel Xeon).", "HSE06 band edges, in the primitive cell (12 atoms): 27 s on 32 vCPUs (AMD EPYC).", "r²SCAN band edges, in the primitive cell, 2 runs (12 atoms): 9 to 48 s each on 32 vCPUs (AMD EPYC).", "HSE06 relaxation, in the main cell, 47 runs: 7 to 37 s each on one H100.", "r²SCAN relaxation, in the large cell: 78 s on 32 vCPUs (AMD EPYC).", "r²SCAN relaxation, in the large cell, 6 runs: 7 to 15 s each on one H100.", "PBE0 relaxation, in the main cell, 7 runs: 6 to 17 s each on one H100.", "PBE0 band edges, in the primitive cell (12 atoms): 24 s on 32 vCPUs (AMD EPYC)."]}